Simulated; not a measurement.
{"formula": "TaN", "space_group": "Fm-3m", "property": "phonon-limited electrical resistivity", "method": {"name": "An attempt at harmonic phonons and their coupling to the electrons by linear response in r²SCAN, without spin–orbit coupling", "program": "dft", "known_error": "In our tests, several metals that have been made had an imaginary phonon in PBEsol, and of the 48 that didn't, three had one in r²SCAN."}, "structure": {"cell": {"a": 4.396}, "sites": [["Ta", "4a", 0, 0, 0], ["N", "4b", 0.5, 0.5, 0.5]], "relaxed_in": "r²SCAN", "starting_structure": "a calculated one from the Materials Project"}, "values": {"resistivity_300K_microohm_cm": null}, "ground_state": {"method": "r²SCAN", "program": "dft", "energy_above_hull_meV_per_atom": 397, "magnetic_order": "none"}, "notes_on_the_results": {"notes": ["No value is given. In r²SCAN it has an imaginary harmonic phonon, of 8.1i meV at q = (0.6, 0.2, 0.2) in the reciprocal axes of the cell that is given. The crystal may distort, or be held by its atoms' own motion, or the functional may be wrong. In that phonon, Ta has 59% of the atoms' mean square displacement and N 41%. Of the mean square motion between Ta and its nearest neighbours (N), 12% is along the bonds and the rest across them. The run stops at the first plainly imaginary phonon, so any that it hadn't reached may be more so. Spin–orbit coupling is left out, which may matter with Ta.", "The remaining notes are on the crystal's structure and ground state.", "The crystal lies 397 meV per atom above another structure of this formula, a measured one (COD 2106407) in space group P-62m."]}, "run_times": {"this_property": ["r²SCAN single point (2 atoms, 432 k-points): 1 s on 4 vCPUs (AMD EPYC).", "r²SCAN relaxation, 2 runs (2 atoms): 3 s (16×16×16 k-mesh, 4 steps) and 10 s (21×21×21 k-mesh, 3 steps) on 4 vCPUs.", "r²SCAN DFPT electron–phonon coupling with its ground state, Boltzmann resistivity and Eliashberg equations, stopped early after an imaginary phonon (2 atoms, 15×15×15 k-mesh, 5×5×5 q-mesh): 6.1 min on 16 vCPUs (AMD EPYC).", "Together these used 98 vCPU-minutes."]}}